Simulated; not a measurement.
{"formula": "Mo2(PO4)3", "space_group": "P1", "property": "electric field gradients and quadrupole couplings", "method": {"name": "r²SCAN+U (U = 2.7 eV on Mo)", "program": "dft", "known_error": "In our tests on 74 crystals, none a known magnet or with a U, 83 quadrupole couplings lay typically 10% from the measured ones, but small ones can be far off, and in four salts with nearly degenerate d orbitals Fe's Mössbauer splittings were mostly 1.6 to 3 times too large."}, "notes": ["The gradients are for atoms at rest. Vzz is the tensor's principal value of largest size. A coupling is the size of eQVzz/h, for the isotope's tabulated quadrupole moment Q (Stone, IAEA, INDC(NDS)-0833, 2021). A site's number counts its element's sites in the structure's order.", "The gradients are those of the magnetic state, whose order, uneven filling of the orbitals or slight distortion can give a site a gradient or an asymmetry that the structure's symmetry forbids. Where it makes a site's atoms differ, the largest is given. An NQR line leaves out the hyperfine field of that order, which would split it.", "The remaining notes are on the crystal's structure and ground state.", "The gap in r²SCAN+U may be too narrow, but a U on Mo or W can also open a gap in a crystal that is really a metal.", "r²SCAN+U can choose the wrong magnetic order, or give one to a crystal that really has none."], "caution": "The crystal's structure or ground state is in some doubt; see the notes after the results.", "values": {"sites": {"Mo1": {"Vzz_1e21_V_per_m2": 8.81, "asymmetry": 0.24, "isotope": "95Mo", "quadrupole_coupling_size_MHz": 4.69, "highest_NQR_line_MHz": 1.39}, "Mo2": {"Vzz_1e21_V_per_m2": 8.19, "asymmetry": 0.03, "isotope": "95Mo", "quadrupole_coupling_size_MHz": 4.35, "highest_NQR_line_MHz": 1.31}, "Mo3": {"Vzz_1e21_V_per_m2": -12.7, "asymmetry": 0.1, "isotope": "95Mo", "quadrupole_coupling_size_MHz": 6.76, "highest_NQR_line_MHz": 2.02}, "Mo4": {"Vzz_1e21_V_per_m2": -12.6, "asymmetry": 0.14, "isotope": "95Mo", "quadrupole_coupling_size_MHz": 6.68, "highest_NQR_line_MHz": 2.0}, "P1": {"Vzz_1e21_V_per_m2": 3.3, "asymmetry": 0.57}, "P2": {"Vzz_1e21_V_per_m2": 0.99, "asymmetry": 0.23}, "P3": {"Vzz_1e21_V_per_m2": 1.4, "asymmetry": 0.37}, "P4": {"Vzz_1e21_V_per_m2": 3.02, "asymmetry": 0.3}, "P5": {"Vzz_1e21_V_per_m2": 3.45, "asymmetry": 0.62}, "P6": {"Vzz_1e21_V_per_m2": 2.85, "asymmetry": 0.36}, "O1": {"Vzz_1e21_V_per_m2": 10.2, "asymmetry": 0.25, "Vzz_axis": "towards a neighbouring P", "isotope": "17O", "quadrupole_coupling_size_MHz": 6.34, "highest_NQR_line_MHz": 1.88}, "O2": {"Vzz_1e21_V_per_m2": 9.66, "asymmetry": 0.12, "Vzz_axis": "towards a neighbouring P", "isotope": "17O", "quadrupole_coupling_size_MHz": 5.98, "highest_NQR_line_MHz": 1.79}, "O3": {"Vzz_1e21_V_per_m2": 10.4, "asymmetry": 0.01, "Vzz_axis": "towards a neighbouring P", "isotope": "17O", "quadrupole_coupling_size_MHz": 6.44, "highest_NQR_line_MHz": 1.93}, "O4": {"Vzz_1e21_V_per_m2": 10.2, "asymmetry": 0.2, "Vzz_axis": "towards a neighbouring P", "isotope": "17O", "quadrupole_coupling_size_MHz": 6.31, "highest_NQR_line_MHz": 1.88}, "O5": {"Vzz_1e21_V_per_m2": 10.7, "asymmetry": 0.2, "Vzz_axis": "towards a neighbouring P", "isotope": "17O", "quadrupole_coupling_size_MHz": 6.59, "highest_NQR_line_MHz": 1.96}, "O6": {"Vzz_1e21_V_per_m2": 10.3, "asymmetry": 0.15, "Vzz_axis": "towards a neighbouring P", "isotope": "17O", "quadrupole_coupling_size_MHz": 6.4, "highest_NQR_line_MHz": 1.91}, "O7": {"Vzz_1e21_V_per_m2": 10.7, "asymmetry": 0.32, "Vzz_axis": "towards a neighbouring P", "isotope": "17O", "quadrupole_coupling_size_MHz": 6.6, "highest_NQR_line_MHz": 1.94}, "O8": {"Vzz_1e21_V_per_m2": 10.5, "asymmetry": 0.13, "Vzz_axis": "towards a neighbouring P", "isotope": "17O", "quadrupole_coupling_size_MHz": 6.48, "highest_NQR_line_MHz": 1.94}, "O9": {"Vzz_1e21_V_per_m2": 10.9, "asymmetry": 0.2, "Vzz_axis": "towards a neighbouring P", "isotope": "17O", "quadrupole_coupling_size_MHz": 6.76, "highest_NQR_line_MHz": 2.01}, "O10": {"Vzz_1e21_V_per_m2": 10.0, "asymmetry": 0.23, "Vzz_axis": "towards a neighbouring P", "isotope": "17O", "quadrupole_coupling_size_MHz": 6.22, "highest_NQR_line_MHz": 1.85}, "O11": {"Vzz_1e21_V_per_m2": 9.39, "asymmetry": 0.06, "Vzz_axis": "towards a neighbouring P", "isotope": "17O", "quadrupole_coupling_size_MHz": 5.81, "highest_NQR_line_MHz": 1.74}, "O12": {"Vzz_1e21_V_per_m2": 10.3, "asymmetry": 0.2, "Vzz_axis": "towards a neighbouring P", "isotope": "17O", "quadrupole_coupling_size_MHz": 6.35, "highest_NQR_line_MHz": 1.89}, "O13": {"Vzz_1e21_V_per_m2": 10.0, "asymmetry": 0.36, "Vzz_axis": "towards a neighbouring P", "isotope": "17O", "quadrupole_coupling_size_MHz": 6.21, "highest_NQR_line_MHz": 1.82}, "O14": {"Vzz_1e21_V_per_m2": 10.3, "asymmetry": 0.2, "Vzz_axis": "towards a neighbouring P", "isotope": "17O", "quadrupole_coupling_size_MHz": 6.41, "highest_NQR_line_MHz": 1.91}, "O15": {"Vzz_1e21_V_per_m2": 10.1, "asymmetry": 0.12, "Vzz_axis": "towards a neighbouring P", "isotope": "17O", "quadrupole_coupling_size_MHz": 6.25, "highest_NQR_line_MHz": 1.87}, "O16": {"Vzz_1e21_V_per_m2": 10.2, "asymmetry": 0.37, "Vzz_axis": "towards a neighbouring P", "isotope": "17O", "quadrupole_coupling_size_MHz": 6.29, "highest_NQR_line_MHz": 1.84}, "O17": {"Vzz_1e21_V_per_m2": 10.1, "asymmetry": 0.18, "Vzz_axis": "towards a neighbouring P", "isotope": "17O", "quadrupole_coupling_size_MHz": 6.23, "highest_NQR_line_MHz": 1.86}, "O18": {"Vzz_1e21_V_per_m2": 10.6, "asymmetry": 0.37, "Vzz_axis": "towards a neighbouring P", "isotope": "17O", "quadrupole_coupling_size_MHz": 6.56, "highest_NQR_line_MHz": 1.92}, "O19": {"Vzz_1e21_V_per_m2": 10.1, "asymmetry": 0.22, "Vzz_axis": "towards a neighbouring P", "isotope": "17O", "quadrupole_coupling_size_MHz": 6.28, "highest_NQR_line_MHz": 1.87}, "O20": {"Vzz_1e21_V_per_m2": 10.8, "asymmetry": 0.13, "Vzz_axis": "towards a neighbouring P", "isotope": "17O", "quadrupole_coupling_size_MHz": 6.71, "highest_NQR_line_MHz": 2.0}, "O21": {"Vzz_1e21_V_per_m2": 10.6, "asymmetry": 0.1, "Vzz_axis": "towards a neighbouring P", "isotope": "17O", "quadrupole_coupling_size_MHz": 6.54, "highest_NQR_line_MHz": 1.96}, "O22": {"Vzz_1e21_V_per_m2": 9.22, "asymmetry": 0.07, "Vzz_axis": "towards a neighbouring P", "isotope": "17O", "quadrupole_coupling_size_MHz": 5.71, "highest_NQR_line_MHz": 1.71}, "O23": {"Vzz_1e21_V_per_m2": 10.2, "asymmetry": 0.19, "Vzz_axis": "towards a neighbouring P", "isotope": "17O", "quadrupole_coupling_size_MHz": 6.34, "highest_NQR_line_MHz": 1.89}, "O24": {"Vzz_1e21_V_per_m2": 9.52, "asymmetry": 0.05, "Vzz_axis": "towards a neighbouring P", "isotope": "17O", "quadrupole_coupling_size_MHz": 5.89, "highest_NQR_line_MHz": 1.77}}}, "structure": {"cell": {"a": 8.642, "b": 8.667, "c": 8.885, "alpha": 60.79, "beta": 89.84, "gamma": 59.97}, "sites": [["Mo", "1a", 0, 0, 0], ["Mo", "1a", 0.2064, 0.5708, 0.6446], ["Mo", "1a", 0.4997, 0.9951, 0.5023], ["Mo", "1a", 0.7067, 0.5722, 0.1505], ["P", "1a", 0.1041, 0.5014, 0.3269], ["P", "1a", 0.3198, 0.7801, 0.8282], ["P", "1a", 0.3871, 0.7883, 0.3208], ["P", "1a", 0.6062, 0.0656, 0.8249], ["P", "1a", 0.8201, 0.0717, 0.3267], ["P", "1a", 0.885, 0.5022, 0.82], ["O", "1a", 0.0629, 0.5006, 0.809], ["O", "1a", 0.0647, 0.7152, 0.1586], ["O", "1a", 0.1035, 0.5133, 0.4934], ["O", "1a", 0.129, 0.9249, 0.8412], ["O", "1a", 0.2353, 0.9173, 0.1399], ["O", "1a", 0.2888, 0.3204, 0.3484], ["O", "1a", 0.3024, 0.6294, 0.7975], ["O", "1a", 0.3514, 0.9284, 0.6674], ["O", "1a", 0.342, 0.6522, 0.4769], ["O", "1a", 0.3897, 0.9496, 0.3456], ["O", "1a", 0.4197, 0.2834, 0.7715], ["O", "1a", 0.478, 0.6399, 1.0067], ["O", "1a", 0.5758, 0.6332, 0.3167], ["O", "1a", 0.6026, 0.0382, 0.6691], ["O", "1a", 0.6152, 0.8909, 0.9972], ["O", "1a", 0.6477, 0.0655, 0.3449], ["O", "1a", 0.7226, 0.6749, 0.6447], ["O", "1a", 0.7673, 0.0868, 0.85], ["O", "1a", 0.7983, 0.2564, 0.3231], ["O", "1a", 0.859, 0.0737, 0.1586], ["O", "1a", 0.8385, 0.5092, 0.9817], ["O", "1a", 0.9364, 0.2827, 0.8582], ["O", "1a", 0.9421, 0.4864, 0.2912], ["O", "1a", 0.9923, 0.8607, 0.4997]], "relaxed_in": "r²SCAN+U (U = 2.7 eV on Mo)", "starting_structure": "a calculated one from the Materials Project"}, "ground_state": {"method": "r²SCAN+U", "program": "dft", "energy_above_hull_meV_per_atom": 16, "magnetic_order": "ferromagnetic"}, "notes_on_the_results": {"notes": ["By Löwdin's projections, O20's p orbital along the axis of Vzz holds 1.53 electrons, and the two across it 1.78 each on average; O7's p orbital along the axis of Vzz holds 1.53 electrons, and the two across it 1.77 each on average; O9's p orbital along the axis of Vzz holds 1.53 electrons, and the two across it 1.78 each on average. These counts move charge from anions to cations, so they compare only between sites with like neighbours, and to about 0.03 electron. In our tests such counts followed large changes of a gradient, but not always those of about 10%.", "The remaining notes are on the crystal's structure and ground state.", "Another structure of this formula, one from the Materials Project in space group P2_1/c, lies 16 meV per atom below the crystal.", "The electrons with a U may settle in several states, and this is the lowest that a search found in this cell."]}, "run_times": {"this_property": ["r²SCAN+U single point with electric field gradients (34 atoms, 144 k-points, spin-polarised): 2.9 min on 16 vCPUs (AMD EPYC).", "r²SCAN+U single point (34 atoms, 144 k-points, spin-polarised): 3.5 min on 16 vCPUs (AMD EPYC).", "Together these used 1.7 vCPU-hours."]}}